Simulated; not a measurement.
{"material": "amorphous Hf₉₁Zr₉ oxynitride with 47% N", "family": "amorphous high-κ oxides", "design": {"base": "Hf", "second": "Zr", "second_percent": 9, "third": null, "third_percent": 0, "fourth": null, "fourth_percent": 0, "nitrogen": 47}, "nominal_atomic_percent": {"Hf": 34.74, "N": 29.06, "O": 32.77, "Zr": 3.44}, "method": "One cell of this glass, which learned potentials quenched from the melt and DFT then relaxed. One cell's values scatter about the glass's. Springs kept the hot anions from pairing. So fast a quench leaves more disorder than a real glass has, and the composition may really crystallise or unmix. VASP then calculated the cells in r²SCAN+rVV10 at one k-point, without spin. A cell counts as relaxed if no force is over 0.15 eV/Å. A learned potential proposes how the ions follow a strain or a field, and directions in which it slides are pinned. That can leave one cell's modulus a fifth too high. The moduli are Voigt's averages, an upper bound. Neighbours are counted within 1.32 times the cation's usual distance to its three nearest anions, and their means are over the cations. The mean bond length averages each kind of bond's median. The formation energy is from the elements' crystals and molecules, whose runs had their own cutoff and k-meshes, with no correction. The electrons' responses are plain r²SCAN's. The spectrum is of independent electrons on a finer mesh, with the empty bands raised by HSE06's shift. Tauc's line is fitted where α is 30,000 to 200,000 per cm, and no gap is given where it ends well below the cells' lowest transitions. The index is at 633 nm, from ε∞ in a finite field, with that spectrum's dispersion.", "check_against_measurements": {"summary": "Against measurements on dense films and bulk glasses of oxides and oxynitrides, this method's mean error, and its root-mean-square error in a change, were: density 1% low and 5% (45 cases); Young's modulus 18% low and 21% (29 cases); index 1% high and 3% (34 cases); dielectric constant κ 3% low and 37% (76 cases); Tauc gap 13% low and 23% (31 cases, and 1 with no value). Over amorphous materials of all sorts, they were 1% high and 2% for 50 bond lengths, and 1% high and 13% for 53 coordination numbers. No formation energy or thermal conductivity was compared.", "properties": {"density": {"bar": "met", "least_change_taken_as_resolved": "12%"}, "Young's modulus": {"bar": "missed, with an error in a change of 21% (23% among films), against a bar of 11% and 64% for predicting no change", "least_change_taken_as_resolved": "26%"}, "refractive index": {"bar": "missed, with an error in a change of 4.1% among films, against a bar of 3.5% and 19% for predicting no change", "least_change_taken_as_resolved": "7%"}, "dielectric constant κ": {"bar": "missed, with an error in a change of 37% (45% among films), against a bar of 15% and 90% for predicting no change", "least_change_taken_as_resolved": "57%"}, "Tauc gap": {"bar": "missed, with an error in a change of 23%, against a bar of 9% and 39% for predicting no change", "least_change_taken_as_resolved": "26%"}, "mean bond length": {"bar": "missed, with an error in a change of 2.7% among films, against a bar of 2% and 22% for predicting no change", "least_change_taken_as_resolved": "4%"}, "mean coordination number": {"bar": "missed, with an error in a change of 13% (15% among films), against a bar of 10% and 69% for predicting no change", "least_change_taken_as_resolved": "17%"}}}, "atoms_in_the_cell": {"Hf": 34, "N": 28, "O": 32, "Zr": 3}, "density_g_per_cm3": 9.479, "mean_coordination": 5.973, "mean_bond_length_angstrom": 2.137, "formation_energy_ev_per_atom": -2.729, "static_dielectric_constant": 23.843, "refractive_index": 2.448, "tauc_gap_ev": 3.121, "electronic_dielectric_constant": 5.617, "hse06_gap_between_levels_at_gamma_ev": 2.965, "failures": ["It gave no elastic constants. They came out unstable, which this method's noise can cause."], "structure_from_the_learned_potential": {"cubic_cell_side_angstrom": 10.834, "positions_angstrom": {"Hf": [[10.688, 5.379, 9.682], [3.43, 0.729, 9.164], [1.848, 3.204, 8.565], [9.438, 2.489, 8.032], [3.419, 1.503, 2.865], [1.838, 8.918, 4.191], [1.826, 0.191, 6.493], [2.202, 6.273, 1.098], [5.832, 4.074, 2.671], [5.785, 5.803, 7.442], [7.109, 7.474, 2.309], [6.959, 2.315, 5.772], [9.328, 5.456, 6.684], [1.804, 4.083, 4.158], [4.118, 8.674, 7.411], [10.23, 8.765, 0.752], [3.899, 2.91, 6.05], [1.415, 6.24, 6.494], [0.113, 3.621, 1.465], [7.81, 10.738, 3.147], [6.732, 10.516, 7.948], [4.961, 10.21, 4.62], [5.991, 10.24, 10.799], [0.106, 0.715, 3.19], [4.966, 6.75, 10.618], [3.266, 3.423, 0.452], [7.758, 4.957, 10.48], [5.826, 2.889, 8.684], [10.189, 6.392, 3.577], [1.319, 8.235, 9.238], [8.179, 1.96, 0.356], [8.683, 8.083, 8.595], [3.014, 9.476, 1.194], [9.585, 10.759, 6.076]], "N": [[8.655, 3.504, 6.289], [10.79, 0.917, 7.404], [2.023, 10.026, 8.323], [10.195, 9.093, 9.508], [10.794, 4.039, 8.072], [4.813, 10.067, 8.754], [3.191, 9.412, 5.609], [4.03, 5.313, 1.027], [3.964, 2.891, 9.421], [7.652, 6.465, 7.36], [2.734, 1.795, 7.331], [9.617, 4.056, 10.829], [8.402, 9.21, 6.789], [5.667, 3.854, 6.7], [1.612, 4.602, 10.566], [1.969, 2.652, 1.959], [7.313, 9.273, 9.529], [10.691, 6.733, 7.846], [9.162, 7.452, 2.144], [6.814, 8.989, 3.782], [0.609, 2.492, 4.232], [1.201, 9.698, 0.268], [7.229, 0.416, 1.314], [0.465, 10.287, 4.969], [0.963, 7.218, 4.764], [2.511, 4.442, 6.188], [9.032, 1.069, 4.418], [1.619, 1.743, 9.936]], "O": [[7.814, 3.302, 9.167], [4.292, 10.356, 2.764], [9.71, 10.137, 2.267], [6.518, 1.182, 9.674], [7.066, 3.632, 1.09], [3.026, 7.739, 10.616], [4.714, 2.542, 1.733], [8.06, 1.1, 7.112], [3.972, 0.212, 0.274], [5.555, 1.447, 7.136], [9.406, 1.252, 9.775], [9.596, 4.526, 2.832], [10.754, 4.898, 5.183], [2.452, 7.914, 2.423], [6.322, 5.942, 3.207], [4.908, 7.191, 8.676], [5.83, 9.531, 6.385], [1.118, 5.324, 2.583], [5.252, 7.168, 6.092], [7.106, 3.297, 3.956], [6.329, 0.827, 4.438], [8.755, 6.619, 4.978], [3.627, 1.101, 4.882], [6.773, 6.452, 0.585], [5.312, 8.504, 0.927], [5.904, 4.977, 9.414], [9.792, 1.959, 1.8], [3.856, 3.483, 3.972], [8.906, 6.476, 9.889], [1.895, 10.651, 2.709], [0.514, 7.05, 0.079], [2.518, 7.363, 7.719]], "Zr": [[0.339, 0.22, 9.488], [9.484, 3.206, 4.364], [7.207, 7.934, 5.671]]}}, "structure_relaxed_by_dft": {"cubic_cell_side_angstrom": 10.828, "positions_angstrom": {"Hf": [[10.676, 5.384, 9.7], [3.447, 0.733, 9.167], [1.845, 3.206, 8.514], [9.445, 2.498, 8.022], [3.412, 1.49, 2.862], [1.841, 8.901, 4.181], [1.871, 0.212, 6.449], [2.206, 6.263, 1.106], [5.812, 4.089, 2.654], [5.761, 5.806, 7.42], [7.078, 7.497, 2.285], [6.971, 2.315, 5.757], [9.313, 5.475, 6.675], [1.791, 4.092, 4.193], [4.088, 8.689, 7.444], [10.221, 8.759, 0.739], [3.914, 2.897, 6.042], [1.404, 6.238, 6.496], [0.117, 3.602, 1.464], [7.794, 10.748, 3.152], [6.746, 10.512, 7.94], [4.957, 10.187, 4.636], [5.986, 10.242, 10.8], [0.116, 0.7, 3.163], [4.962, 6.736, 10.601], [3.25, 3.398, 0.443], [7.74, 4.955, 10.479], [5.842, 2.89, 8.677], [10.181, 6.382, 3.566], [1.327, 8.227, 9.227], [8.173, 1.969, 0.338], [8.686, 8.089, 8.578], [3.014, 9.464, 1.203], [9.592, 10.749, 6.079]], "N": [[8.661, 3.509, 6.286], [10.812, 0.945, 7.384], [2.071, 10.005, 8.284], [10.203, 9.099, 9.493], [10.79, 4.066, 8.066], [4.83, 10.058, 8.789], [3.178, 9.387, 5.605], [4.043, 5.301, 1.043], [3.982, 2.888, 9.412], [7.631, 6.475, 7.338], [2.764, 1.793, 7.337], [9.607, 4.057, 0.001], [8.369, 9.223, 6.788], [5.675, 3.84, 6.698], [1.605, 4.601, 10.577], [1.95, 2.592, 1.936], [7.319, 9.267, 9.53], [10.672, 6.767, 7.835], [9.147, 7.45, 2.136], [6.805, 9.005, 3.792], [0.618, 2.487, 4.236], [1.207, 9.7, 0.257], [7.222, 0.422, 1.31], [0.468, 10.286, 4.951], [0.977, 7.187, 4.753], [2.507, 4.424, 6.225], [9.009, 1.082, 4.437], [1.632, 1.75, 9.93]], "O": [[7.825, 3.297, 9.172], [4.272, 10.319, 2.785], [9.702, 10.133, 2.271], [6.526, 1.183, 9.677], [7.054, 3.632, 1.098], [3.036, 7.724, 10.617], [4.697, 2.546, 1.739], [8.071, 1.103, 7.116], [3.965, 0.215, 0.293], [5.564, 1.442, 7.136], [9.421, 1.257, 9.767], [9.604, 4.52, 2.829], [10.76, 4.903, 5.184], [2.429, 7.897, 2.415], [6.322, 5.964, 3.204], [4.894, 7.192, 8.658], [5.801, 9.512, 6.409], [1.132, 5.299, 2.589], [5.246, 7.152, 6.052], [7.079, 3.315, 3.954], [6.302, 0.837, 4.434], [8.763, 6.626, 4.979], [3.574, 1.077, 4.902], [6.766, 6.456, 0.574], [5.325, 8.495, 0.937], [5.904, 4.978, 9.397], [9.763, 1.96, 1.811], [3.822, 3.457, 3.98], [8.887, 6.464, 9.863], [1.888, 10.628, 2.695], [0.519, 7.061, 0.086], [2.511, 7.329, 7.736]], "Zr": [[0.355, 0.234, 9.468], [9.491, 3.198, 4.372], [7.184, 7.918, 5.659]]}}, "run_times": ["melt and quench on the learned potential PET-MAD-S 1.6 (with VASP's single points, to correct its pressure), 6 runs (97 to 102 atoms): 5,215 to 10,758 s each on 4 vCPUs (AMD EPYC).", "r²SCAN+rVV10 relaxation in VASP, 6 runs (97 to 102 atoms): 355 to 1,666 s each on 16 vCPUs (AMD EPYC, Intel Xeon).", "r²SCAN response to a field in VASP, 4 runs (97 to 102 atoms): 1,143 to 2,655 s each on 16 vCPUs (AMD EPYC, Intel Xeon).", "r²SCAN+rVV10 force constants in VASP, 4 runs (97 to 102 atoms): 353 to 906 s each on 16 vCPUs (AMD EPYC, Intel Xeon).", "r²SCAN+rVV10 elastic constants in VASP, with no result, 2 runs: 1,196 to 1,283 s each on 16 vCPUs (AMD EPYC).", "HSE06 levels in VASP, 4 runs (97 to 102 atoms): 167 to 248 s each on 16 vCPUs (AMD EPYC, Intel Xeon).", "r²SCAN optical spectrum in VASP, 4 runs (97 to 102 atoms): 358 to 947 s each on 16 vCPUs (AMD EPYC, Intel Xeon).", "r²SCAN+rVV10 elastic constants in VASP, 4 runs (97 to 102 atoms): 510 to 1,602 s each on 16 vCPUs (AMD EPYC, Intel Xeon)."]}